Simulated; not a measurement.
{"formula": "BaWO3(SeO3)", "space_group": "P2_1/c", "property": "relaxed structure and formation energy", "method": {"name": "r²SCAN", "program": "dft", "known_error": "On oxides and halides in our tests, it missed measured formation enthalpies by 0.07 eV per atom and volumes by 1% on average. Its competing phases and elements may have used any of our builds. Put on one zero, their energies agreed within 0.13 meV per atom in nine of ten, but about one magnetic run in fifty ended in another state."}, "notes": ["A learned potential took the relaxation's first steps, and DFT finished it. No distortion of lower symmetry was looked for, except any that an order of spins or orbitals brings, so the crystal may be unstable against one.", "The values with spin–orbit coupling rest on a further run, with no atom moved. All the others leave it out.", "The hull is built from a list of measured and predicted phases of these elements, in the same method. Most of those were relaxed by a learned potential and then loosely by DFT, which in a few left the potential's cell as it was.", "In our tests the cohesive energies of 22 transition metals missed by 0.4 eV per atom on average, and a compound carries its elements' errors in proportion.", "A label such as O1 counts that element's sites, in the structure's order.", "The formation energy is relative to bcc Ba, bcc W, trigonal Se and O₂ molecules.", "Our list of phases has no other structure of this formula, so none was compared.", "In a wide-gap oxide of Ti, V, Nb, Ta, Mo or W, the gap in r²SCAN is typically 0 to 15% below the measured edge of absorption, by our tests."], "values": {"formation_energy_eV_per_atom": -2.179, "energy_above_hull_meV_per_atom": 0, "cohesive_energy_eV_per_atom": 5.47, "band_gap_eV": 3.99, "gap_is_direct": false, "least_direct_gap_eV": 4.15, "density_g_per_cm3": 6.14, "volume_Å3_per_atom": 14.91, "magnetic_order": "none", "formation_energy_with_spin_orbit_eV_per_atom": -2.171, "band_gap_with_spin_orbit_eV": 3.95, "least_direct_gap_with_spin_orbit_eV": 4.08, "dimensions_of_bonding": 3, "is_polar": false, "nearest_neighbours_Å": {"Se–O": 1.7, "W–O": 1.77, "Ba–O": 2.74}, "neighbours": {"Ba": "10 O at 2.74 to 3.17 Å [1 more O at 3.44 Å]", "W": "6 O (3 at 1.77 to 1.78 and 3 at 2.11 to 2.21 Å) [WO₆ octahedron, uneven bonds, angles 71 to 103°]", "Se": "3 O (1 at 1.70, 1 at 1.71 and 1 at 1.72 Å) [SeO₃ trigonal pyramid]", "O1 and O3": "1 Se at 1.70 to 1.71 Å, 1 W at 2.11 to 2.21 Å (Se–O–W 127 to 128°) and 1 Ba at 2.83 to 2.98 Å", "O2": "1 Se at 1.72 Å, 1 W at 2.18 Å (Se–O–W 118°) and 2 Ba at 2.88 and 3.17 Å", "O4, O5 and O6": "1 W at 1.77 to 1.78 Å and 2 Ba at 2.74 to 2.97 Å"}, "shortest_distances_of_other_pairs_Å": {"Ba–W": 3.64}, "lowest_mixture_of_other_formulas": [{"formula": "BaSe2O5", "space_group": "P2_1/c", "share_of_atoms": 0.444, "formation_energy_eV_per_atom": -1.591, "structure_is_from": "the Materials Project"}, {"formula": "BaWO4", "space_group": "I4_1/a", "share_of_atoms": 0.333, "formation_energy_eV_per_atom": -2.875, "structure_is_from": "the Materials Project"}, {"formula": "WO3", "space_group": "Pbcn", "share_of_atoms": 0.222, "formation_energy_eV_per_atom": -2.313, "structure_is_from": "the Materials Project"}], "energy_above_that_mixture_meV_per_atom": 0}, "structure": {"cell": {"a": 6.302, "b": 10.174, "c": 8.399, "beta": 94.8}, "sites": [["Ba", "4e", 0.2462, 0.1908, 0.0115], ["W", "4e", 0.2671, 0.5806, 0.2309], ["Se", "4e", 0.2096, 0.601, 0.8228], ["O", "4e", 0.0615, 0.0207, 0.2285], ["O", "4e", 0.0851, 0.7375, 0.7388], ["O", "4e", 0.1077, 0.6138, 0.0034], ["O", "4e", 0.3089, 0.089, 0.6976], ["O", "4e", 0.3137, 0.5889, 0.4423], ["O", "4e", 0.4939, 0.153, 0.3251]], "relaxed_in": "r²SCAN", "before_relaxation": {"source": "a guess, made by putting other elements into another crystal's structure, and relaxing or resizing it with learned potentials", "space_group": "P2_1/c", "cell": {"a": 6.286, "b": 10.187, "c": 8.428, "beta": 94.84}, "sites": [["Ba", "4e", 0.2468, 0.189, 0.0114], ["W", "4e", 0.2687, 0.5804, 0.2296], ["Se", "4e", 0.2077, 0.6031, 0.8227], ["O", "4e", 0.06, 0.0174, 0.2266], ["O", "4e", 0.082, 0.7404, 0.7403], ["O", "4e", 0.1061, 0.6143, 0.0033], ["O", "4e", 0.3115, 0.0884, 0.6946], ["O", "4e", 0.3182, 0.5878, 0.44], ["O", "4e", 0.4939, 0.1546, 0.3269]]}}, "notes_on_the_results": {"notes": ["Through its 10 O, Ba shares faces with 2 Ba, edges with 1 Ba, 4 W and 1 Se, and corners with 2 W and 2 Se. Through its 6 O, W shares edges with 4 Ba, and corners with 2 Ba and 3 Se. Through its 3 O, Se shares an edge with 1 Ba, and corners with 2 Ba and 3 W.", "The relaxed crystal is itself among the listed phases, one built by analogy with a form of BaMoSeO₆.", "No moments survive from a start with parallel spins.", "The band gap is indirect, from a point near k = (0.5, 0.33, 0) to Γ. The least direct gap lies at the zone-boundary point k = (0.5, 0, 0). Here k is in the reciprocal axes of the conventional cell."]}, "run_times": {"relaxation_and_ground_state": ["The learned potential PET-MAD, first guess at the structure, which DFT may not use (36 atoms): 12 s on 4 vCPUs (AMD EPYC).", "r²SCAN single point, 2 runs (36 atoms): 16 s (24 k-points, spin-polarised) and 22 s (72 k-points) on 16 vCPUs (AMD EPYC).", "r²SCAN single point (36 atoms, 12 k-points): 16 s on 4 vCPUs (AMD EPYC).", "r²SCAN relaxation (36 atoms, 24 k-points, 7 steps): 20 s on 16 vCPUs (AMD EPYC).", "r²SCAN single point with band energies, 3 runs (36 atoms, 24 k-points): from 9 s (bands at 8 k-points) to 26 s (bands at 41 k-points) on 16 vCPUs (AMD EPYC), summing to 48 s.", "r²SCAN+SOC single point with band energies (36 atoms, 12 k-points, bands at 13 k-points): 27 s on 16 vCPUs (AMD EPYC).", "Together these used 37 vCPU-minutes."]}}